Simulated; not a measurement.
{"series": "Crystals in I4/mmm with 2 Zr and 2+2+2 X in the primitive cell: Hall coefficients", "what_changes": "the element X, and at times its site or the structure's type", "about": "These values are gathered from the members' own records, and the series may have further members that aren't given here. A pair of members is compared in the methods that have both. The methods disagree on it if two put it in opposite orders, each by more than any stated margin, and it's otherwise too close to tell if one is within that margin. Signs are counted likewise. A percentage is null where the mean size is within the margin. Agreement between methods doesn't show that they're right.", "quantities": [{"quantity": "the mean weak-field Hall coefficient at 295 K, for equal mean free paths, in 1e-10 m³/C", "methods_and_checks": ["Plane-wave PAW DFT, on perfect crystals at zero pressure, some of which may really be disordered, or stable only at another pressure or temperature. The main method is r²SCAN. Every method takes the main one's 0 K lattice. The transport is semiclassical, and the scattering isn't calculated: all states are assumed to have equal paths. The mean is a third of the Hall tensor's trace, and is negative for electrons. Our Hall coefficients missed their lab check, which was fixed beforehand for equal paths. In 15 nonmagnetic compounds at room temperature, two of them silicides and none an aluminide, the main method's differed from the measured ones by a median 59%, with one sign wrong, and 5 of 14 elements' signs were wrong too. For equal times the compounds' differed by 57%, with no sign wrong. With the phonons' own scattering they differed by 39%, with no sign wrong, in the 14 that gave a value. Most of the measurements are of films or were read off figures, and three doubtful ones were left out. Other studies of three of our worst misses, which we looked for only afterwards, differ from those used by up to tenfold and lie nearer to ours, so these figures may overstate our errors up to twofold."], "members": [{"member": "Al3Zr (I4/mmm)", "note": "For a field along at least one axis, the Hall coefficient's sign depends on the scattering.", "r²SCAN": -1.0, "PBEsol": -1.14, "LAK": -0.98, "HSE06": -0.889, "r²SCAN with spin–orbit coupling": -0.997}, {"member": "ZrGa3 (I4/mmm)", "note": "In HSE06 the program warned of a possible lower state, with a gap or unpaired spins, though true metals can get that warning too. None was searched for. In r²SCAN its ρλ differs 2.1-fold between directions, so a polycrystal's Hall coefficient can lie far from this mean.", "r²SCAN": -1.16, "PBEsol": -1.58, "LAK": -0.729, "HSE06": -0.94, "r²SCAN with spin–orbit coupling": -1.11}, {"member": "ZrIn3 (I4/mmm)", "note": "In HSE06 the program warned of a possible lower state, with a gap or unpaired spins, though true metals can get that warning too. None was searched for. In r²SCAN its bands' parts of the mean Hall coefficient for equal paths nearly cancel, so unequal scattering could change even its sign. In r²SCAN its ρλ differs 2.2-fold between directions, so a polycrystal's Hall coefficient can lie far from this mean.", "r²SCAN": -1.35, "PBEsol": -1.35, "LAK": 0.102, "HSE06": -1.3, "r²SCAN with spin–orbit coupling": -1.15}], "agreement": {"margin": 0.05, "all methods": {"on_each_member's_sign": {"agree": 2, "disagree": 1}, "on_each_pair's_order": {"agree": 0, "disagree": 3}}, "PBEsol against r²SCAN": {"on_each_member's_sign": {"agree": 3, "disagree": 0}, "on_each_pair's_order": {"agree": 2, "disagree": 1}, "mean_difference": -0.187, "mean_absolute_difference_as_percent_of_the_mean_size": 16.0, "mean_absolute_difference_in_changes_between_members_as_percent_of_their_mean_size": 120.0}, "LAK against r²SCAN": {"on_each_member's_sign": {"agree": 2, "disagree": 1}, "on_each_pair's_order": {"agree": 0, "disagree": 3}, "mean_difference": 0.634, "mean_absolute_difference_as_percent_of_the_mean_size": 54.2, "mean_absolute_difference_in_changes_between_members_as_percent_of_their_mean_size": 409.1}, "HSE06 against r²SCAN": {"on_each_member's_sign": {"agree": 3, "disagree": 0}, "on_each_pair's_order": {"agree": 3, "disagree": 0}, "mean_difference": 0.127, "mean_absolute_difference_as_percent_of_the_mean_size": 10.9, "mean_absolute_difference_in_changes_between_members_as_percent_of_their_mean_size": 48.6}, "r²SCAN with spin–orbit coupling against r²SCAN": {"on_each_member's_sign": {"agree": 3, "disagree": 0}, "on_each_pair's_order": {"agree": 2, "disagree": 0, "too_close_to_tell": 1}, "mean_difference": 0.0843, "mean_absolute_difference_as_percent_of_the_mean_size": 7.2, "mean_absolute_difference_in_changes_between_members_as_percent_of_their_mean_size": 56.3}}}, {"quantity": "the mean weak-field Hall coefficient at 295 K, for equal relaxation times, in 1e-10 m³/C", "methods_and_checks": ["Plane-wave PAW DFT, on perfect crystals at zero pressure, some of which may really be disordered, or stable only at another pressure or temperature. The main method is r²SCAN. Every method takes the main one's 0 K lattice. The transport is semiclassical, and the scattering isn't calculated: all states are assumed to have equal times. The mean is a third of the Hall tensor's trace, and is negative for electrons. Our Hall coefficients missed their lab check, which was fixed beforehand for equal paths. In 15 nonmagnetic compounds at room temperature, two of them silicides and none an aluminide, the main method's differed from the measured ones by a median 59%, with one sign wrong, and 5 of 14 elements' signs were wrong too. For equal times the compounds' differed by 57%, with no sign wrong. With the phonons' own scattering they differed by 39%, with no sign wrong, in the 14 that gave a value. Most of the measurements are of films or were read off figures, and three doubtful ones were left out. Other studies of three of our worst misses, which we looked for only afterwards, differ from those used by up to tenfold and lie nearer to ours, so these figures may overstate our errors up to twofold."], "members": [{"member": "Al3Zr (I4/mmm)", "note": "For a field along at least one axis, the Hall coefficient's sign depends on the scattering.", "r²SCAN": -3.71, "PBEsol": -3.82, "LAK": -3.73, "HSE06": -3.43, "r²SCAN with spin–orbit coupling": -3.7}, {"member": "ZrGa3 (I4/mmm)", "note": "In HSE06 the program warned of a possible lower state, with a gap or unpaired spins, though true metals can get that warning too. None was searched for. In r²SCAN its ρλ differs 2.1-fold between directions, so a polycrystal's Hall coefficient can lie far from this mean.", "r²SCAN": -3.86, "PBEsol": -4.05, "LAK": -3.62, "HSE06": -3.46, "r²SCAN with spin–orbit coupling": -4.02}, {"member": "ZrIn3 (I4/mmm)", "note": "In HSE06 the program warned of a possible lower state, with a gap or unpaired spins, though true metals can get that warning too. None was searched for. In r²SCAN its bands' parts of the mean Hall coefficient for equal paths nearly cancel, so unequal scattering could change even its sign. In r²SCAN its ρλ differs 2.2-fold between directions, so a polycrystal's Hall coefficient can lie far from this mean.", "r²SCAN": -5.57, "PBEsol": -6.3, "LAK": -4.38, "HSE06": -4.93, "r²SCAN with spin–orbit coupling": -6.16}], "agreement": {"margin": 0.05, "all methods": {"on_each_member's_sign": {"agree": 3, "disagree": 0}, "on_each_pair's_order": {"agree": 2, "disagree": 1}}, "PBEsol against r²SCAN": {"on_each_member's_sign": {"agree": 3, "disagree": 0}, "on_each_pair's_order": {"agree": 3, "disagree": 0}, "mean_difference": -0.343, "mean_absolute_difference_as_percent_of_the_mean_size": 7.8, "mean_absolute_difference_in_changes_between_members_as_percent_of_their_mean_size": 33.3}, "LAK against r²SCAN": {"on_each_member's_sign": {"agree": 3, "disagree": 0}, "on_each_pair's_order": {"agree": 2, "disagree": 1}, "mean_difference": 0.47, "mean_absolute_difference_as_percent_of_the_mean_size": 11.0, "mean_absolute_difference_in_changes_between_members_as_percent_of_their_mean_size": 65.1}, "HSE06 against r²SCAN": {"on_each_member's_sign": {"agree": 3, "disagree": 0}, "on_each_pair's_order": {"agree": 2, "disagree": 0, "too_close_to_tell": 1}, "mean_difference": 0.44, "mean_absolute_difference_as_percent_of_the_mean_size": 10.0, "mean_absolute_difference_in_changes_between_members_as_percent_of_their_mean_size": 19.4}, "r²SCAN with spin–orbit coupling against r²SCAN": {"on_each_member's_sign": {"agree": 3, "disagree": 0}, "on_each_pair's_order": {"agree": 3, "disagree": 0}, "mean_difference": -0.247, "mean_absolute_difference_as_percent_of_the_mean_size": 5.8, "mean_absolute_difference_in_changes_between_members_as_percent_of_their_mean_size": 32.3}}}, {"quantity": "the mean weak-field Hall coefficient at 295 K, for the phonons' own scattering, in 1e-10 m³/C", "methods_and_checks": ["Plane-wave PAW DFT, on perfect crystals at zero pressure, some of which may really be disordered, or stable only at another pressure or temperature. The main method is r²SCAN. The linearised Boltzmann equation was solved at 295 K, at each functional's own 0 K lattice and without spin–orbit coupling, with harmonic phonons and their couplings from density-functional perturbation theory. It leaves out thermal expansion, anharmonicity, defects and all other scattering. The mean is a third of the Hall tensor's trace, and is negative for electrons. Our Hall coefficients missed their lab check, which was fixed beforehand for equal paths. In 15 nonmagnetic compounds at room temperature, two of them silicides and none an aluminide, the main method's differed from the measured ones by a median 59%, with one sign wrong, and 5 of 14 elements' signs were wrong too. For equal times the compounds' differed by 57%, with no sign wrong. With the phonons' own scattering they differed by 39%, with no sign wrong, in the 14 that gave a value. Most of the measurements are of films or were read off figures, and three doubtful ones were left out. Other studies of three of our worst misses, which we looked for only afterwards, differ from those used by up to tenfold and lie nearer to ours, so these figures may overstate our errors up to twofold."], "members": [{"member": "Al3Zr (I4/mmm)", "r²SCAN": -1.76}, {"member": "ZrGa3 (I4/mmm)", "note": "In HSE06 the program warned of a possible lower state, with a gap or unpaired spins, though true metals can get that warning too. None was searched for. In r²SCAN its ρλ differs 2.1-fold between directions, so a polycrystal's Hall coefficient can lie far from this mean.", "r²SCAN": -2.8}, {"member": "ZrIn3 (I4/mmm)", "note": "In HSE06 the program warned of a possible lower state, with a gap or unpaired spins, though true metals can get that warning too. None was searched for. In r²SCAN its ρλ differs 2.2-fold between directions, so a polycrystal's Hall coefficient can lie far from this mean.", "r²SCAN": -3.69}]}, {"quantity": "the transverse magnetoresistance at 295 K, in 10 T and for a path of 10 nm, in %", "methods_and_checks": ["Plane-wave PAW DFT, on perfect crystals at zero pressure, some of which may really be disordered, or stable only at another pressure or temperature. The main method is r²SCAN. Every method takes the main one's 0 K lattice. The transport is semiclassical, and the scattering isn't calculated: all states are assumed to have equal paths. It's a mean over three axes at right angles, and has no lab check."], "members": [{"member": "Al3Zr (I4/mmm)", "r²SCAN": 1.2, "PBEsol": 1.2, "LAK": 1.1, "HSE06": 1.1, "r²SCAN with spin–orbit coupling": 1.2}, {"member": "ZrGa3 (I4/mmm)", "note": "In HSE06 the program warned of a possible lower state, with a gap or unpaired spins, though true metals can get that warning too. None was searched for.", "r²SCAN": 1.3, "PBEsol": 1.5, "LAK": 1.2, "HSE06": 1.2, "r²SCAN with spin–orbit coupling": 1.2}, {"member": "ZrIn3 (I4/mmm)", "note": "In HSE06 the program warned of a possible lower state, with a gap or unpaired spins, though true metals can get that warning too. None was searched for.", "r²SCAN": 1.6, "PBEsol": 1.9, "LAK": 1.4, "HSE06": 1.5, "r²SCAN with spin–orbit coupling": 1.4}], "agreement": {"margin": 0.01, "all methods": {"on_each_member's_sign": {"agree": 3, "disagree": 0}, "on_each_pair's_order": {"agree": 2, "disagree": 0, "too_close_to_tell": 1}}, "PBEsol against r²SCAN": {"on_each_member's_sign": {"agree": 3, "disagree": 0}, "on_each_pair's_order": {"agree": 3, "disagree": 0}, "mean_difference": 0.167, "mean_absolute_difference_as_percent_of_the_mean_size": 12.2, "mean_absolute_difference_in_changes_between_members_as_percent_of_their_mean_size": 75.0}, "LAK against r²SCAN": {"on_each_member's_sign": {"agree": 3, "disagree": 0}, "on_each_pair's_order": {"agree": 3, "disagree": 0}, "mean_difference": -0.133, "mean_absolute_difference_as_percent_of_the_mean_size": 9.8, "mean_absolute_difference_in_changes_between_members_as_percent_of_their_mean_size": 25.0}, "HSE06 against r²SCAN": {"on_each_member's_sign": {"agree": 3, "disagree": 0}, "on_each_pair's_order": {"agree": 3, "disagree": 0}, "mean_difference": -0.1, "mean_absolute_difference_as_percent_of_the_mean_size": 7.3, "mean_absolute_difference_in_changes_between_members_as_percent_of_their_mean_size": 0.0}, "r²SCAN with spin–orbit coupling against r²SCAN": {"on_each_member's_sign": {"agree": 3, "disagree": 0}, "on_each_pair's_order": {"agree": 2, "disagree": 0, "too_close_to_tell": 1}, "mean_difference": -0.1, "mean_absolute_difference_as_percent_of_the_mean_size": 7.3, "mean_absolute_difference_in_changes_between_members_as_percent_of_their_mean_size": 50.0}}}]}